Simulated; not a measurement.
{"formula": "NaCaNbO4", "space_group": "Cmcm", "property": "Bader charges", "method": {"name": "r²SCAN, with Bader's analysis of the density", "program": "our DFT code", "known_error": "In our tests on over 100 crystals, our DFT code's and VASP's mean charges of an element differed by 0.01 e in the median, and by about 0.3 e at most, in perchlorates, where our DFT code's match a calculation with all the electrons."}, "notes": ["Sites are numbered by element in the order of the structure's list, and are given only where an element's atoms differ by 0.05 e or more.", "A Bader charge is not an oxidation state: in a salt it's usually smaller, and in an alloy it also counts how the atoms share the space.", "Our own script averages the atoms' charges, and gives any maximum of the density on a bond between two like atoms of a non-metal or metalloid to those atoms.", "The remaining notes are on the crystal's structure and ground state.", "In a wide-gap oxide of Ti, V, Nb, Ta, Mo or W, the gap in r²SCAN is typically 0 to 15% below the measured edge of absorption, by our tests."], "structure": {"cell": {"a": 6.149, "b": 9.592, "c": 7.144}, "sites": [["Na", "4c", 0, 0.3229, 0.25], ["Ca", "4a", 0, 0, 0], ["Nb", "4c", 0, 0.6484, 0.25], ["O", "8f", 0, 0.2396, 0.5434], ["O", "8g", 0.2436, 0.53, 0.25]], "relaxed_in": "r²SCAN", "starting_structure": "a calculated one from the Open Quantum Materials Database"}, "values": {"mean_charges_e": {"Na": 0.88, "Ca": 1.63, "Nb": 2.65, "O": -1.29}, "charges_of_unlike_sites_e": {"O1": -1.26, "O2": -1.33}, "mean_basin_volumes_Å3": {"Na": 9.0, "Ca": 12.1, "Nb": 11.8, "O": 18.1}}, "ground_state": {"method": "r²SCAN", "program": "our DFT code", "energy_above_hull_meV_per_atom": 40, "magnetic_order": "none"}, "run_times": {"this_property": ["Our DFT code, r²SCAN single point with Bader charges (14 atoms, 192 k-points): 20 s on 4 vCPUs (Intel Xeon)."]}}